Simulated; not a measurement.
{"formula": "Ca2Au4ZnAl3", "space_group": "P-4m2", "property": "plasma frequency and Fermi velocity", "method": {"name": "r²SCAN", "program": "The DFT code and BoltzTraP2 26.3.1", "known_error": "In our tests on 28 metals, its plasma frequencies missed the measured ones by 13% in the median and were mostly too high, most of all in the magnets Fe and FeSn, at 1.7 and 2.6 times the measured."}, "notes": ["BoltzTraP2 interpolated the bands from 1650 irreducible k-points. The sums over the Fermi surface are at 300 K, without spin–orbit coupling. The plasma frequency is Drude's, unscreened. All electrons are taken to have one mean free path λ, which isn't calculated. Correlations that make electrons heavier are left out."], "values": {"plasma_frequency_eV": 5.36, "rms_fermi_velocity_1e5_m_per_s": 7.0, "resistivity_times_mean_free_path_1e-16_ohm_m2": 12.5, "lowest_plasma_frequency_eV": 4.47, "highest_plasma_frequency_eV": 5.76, "resistivity_times_mean_free_path_along_best_axis_1e-16_ohm_m2": 10.7, "resistivity_times_mean_free_path_along_worst_axis_1e-16_ohm_m2": 18.5}, "structure": {"cell": {"a": 4.416, "c": 10.337}, "sites": [["Ca", "2g", 0, 0.5, 0.25], ["Au", "1a", 0, 0, 0], ["Au", "1b", 0.5, 0.5, 0], ["Au", "2g", 0, 0.5, 0.6323], ["Zn", "1c", 0.5, 0.5, 0.5], ["Al", "1d", 0, 0, 0.5], ["Al", "2g", 0, 0.5, 0.8728]], "relaxed_in": "r²SCAN", "starting_structure": "a calculated one from the Alexandria database"}, "ground_state": {"method": "r²SCAN", "program": "dft", "energy_above_hull_meV_per_atom": 11, "magnetic_order": "none"}, "notes_on_the_results": {"notes": ["The plasma frequency is 5.76 eV in the ab plane and 4.47 along c, with a root mean square of 5.36. On their own k-mesh, these sums have 0.45 states per eV and atom at the Fermi level.", "The resistivity times λ is 10.7 × 10⁻¹⁶ Ω m² in the ab plane and 18.5 along c, with a harmonic mean of 12.5."]}, "run_times": {"this_property": ["r²SCAN single point with band energies (10 atoms, 256 k-points, bands at 50 k-points): 26 s on 4 vCPUs (AMD EPYC).", "r²SCAN single point with band energies, 9 runs (10 atoms, 256 k-points): from 12 s (bands at 115 k-points) to 44 s (bands at 320 k-points) on 16 vCPUs (AMD EPYC), summing to 4.1 min.", "BoltzTraP2, band interpolation and Boltzmann transport, 5 runs (10 atoms, 8 bands): from 6 s (50 irreducible k-points) to 23 s (1,650 irreducible k-points) on 4 vCPUs (AMD EPYC), summing to 52 s.", "Together these used 70 vCPU-minutes."]}}